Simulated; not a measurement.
{"formula": "Ti2Nb5Rh", "space_group": "Pbam", "property": "orbital make-up of the electronic states", "method": {"name": "r²SCAN, with Löwdin's projections of the states", "program": "our DFT code", "known_error": "In our tests on 61 crystals, our DFT code and VASP agreed within 0.05 eV on a centre and 1 point on a share nine times in ten, but another choice of orbitals often changes a share by 10 to 60% of itself, and typically moves a centre by 0.1 eV, or by 0.3 for an early metal's d and 0.7 for a metal's p."}, "notes": ["Our DFT code projects the states on free atoms' orbitals, made orthogonal by Löwdin's method, and our own script averages over energy, so counts and shares are approximate.", "A shell's centre is the mean energy of the middle 80% of its filled states, over all its element's atoms, and its marks are the means around their 10% and 90% points. Its count includes its share of the bonds, so a formally empty shell has one too.", "Energies are from the Fermi level, and states are counted down to −12 eV, or −17 for Ti 3d and Nb 4d. A shell may have gaps between its marks, so its centre is a mean and needn't be a level. Weight in a distant band can pull a mark far out, and the centre too.", "Densities of states are of both spins, and are converged to about 5%, except beside narrow peaks and in dips. Those at the Fermi level are averaged over about 0.1 eV, so beside a steep edge they take in its tail.", "The rest of the states lies in shells that aren't named, such as most elements' outer s, or in no orbital, as between the atoms. Most metals' empty p shells aren't projected on, so their neighbours' counts and shares take in part of that weight."], "values": {"filled_shells": {"Ti 3d": {"electrons_per_atom": 2.8, "centre_eV": -1.47, "lower_mark_eV": -3.5, "upper_mark_eV": -0.2}, "Nb 4d": {"electrons_per_atom": 4.3, "centre_eV": -1.81, "lower_mark_eV": -3.6, "upper_mark_eV": -0.4}, "Rh 4d": {"electrons_per_atom": 8.2, "centre_eV": -3.12, "lower_mark_eV": -4.1, "upper_mark_eV": -1.4}}, "states_at_the_fermi_level_per_eV_per_atom": 1.19, "mean_states_per_eV_per_atom_in_ranges_from_the_fermi_level": {"−1.5 to 0 eV": 1.27, "−0.3 to 0 eV": 1.2, "0 to 0.3 eV": 1.04, "0 to 1.5 eV": 0.86}, "shares_at_the_fermi_level_percent": {"Nb 4d": 51, "Ti 3d": 31, "Rh 4d": 4, "the rest": 14}, "states_at_the_fermi_level_per_eV_per_atom_of_its_element": {"Ti 3d": 1.48, "Nb 4d": 0.97, "Rh 4d": 0.37}}, "structure": {"cell": {"a": 6.464, "b": 13.024, "c": 3.24}, "sites": [["Ti", "4g", 0.2312, 0.3811, 0], ["Nb", "2b", 0, 0, 0.5], ["Nb", "4g", 0.2408, 0.1247, 0], ["Nb", "4h", 0.0176, 0.7501, 0.5], ["Rh", "2d", 0, 0.5, 0.5]], "relaxed_in": "r²SCAN", "starting_structure": "a calculated one from the Alexandria database"}, "ground_state": {"method": "r²SCAN", "program": "our DFT code", "energy_above_hull_meV_per_atom": 67, "magnetic_order": "none"}, "notes_on_the_results": {"notes": ["Within 1.5 eV of the Fermi level the density of states, per eV and atom and averaged over about 0.1 eV, is highest (1.44) at −1.10 eV. Within 1.5 eV of the Fermi level it is lowest (0.68) at +0.70 eV."]}, "run_times": {"this_property": ["Our DFT code, r²SCAN single point with density of states (16 atoms, 198 k-points, 1,000-point k-mesh for the density of states): 90 s on 16 vCPUs (Intel Xeon)."]}}